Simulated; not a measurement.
{"formula": "AuSn", "space_group": "P6_3/mmc", "property": "core-level binding energy in X-ray photoemission", "of": {"line": "Sn 3d5/2"}, "method": {"name": "HSE06 without the valence electrons' spin–orbit coupling, with a core electron lifted to the Fermi level on one atom in a supercell of 48 atoms, and the valence electrons relaxed (ΔSCF)", "program": "dft", "known_error": "In our tests without moments, this calculation in HSE06 put 15 measured lines of elements past Ti too low by 0.4 to 2.8 eV, so only differences between one element's crystals should be set against measurements."}, "notes": ["The energies are the calculation's own, with no measured line to set their scale. In the supercell, the DFT code's search for a lower state of the electrons was off. Satellites, vibrations and surfaces are left out."], "values": {"binding_energy_from_the_fermi_level_eV": 482.6, "counted_from": "the Fermi level"}, "structure": {"cell": {"a": 4.355, "c": 5.602}, "sites": [["Au", "2a", 0, 0, 0], ["Sn", "2c", "1/3", "2/3", 0.25]], "relaxed_in": "r²SCAN", "starting_structure": "a measured one from the Crystallography Open Database"}, "ground_state": {"method": "r²SCAN", "program": "dft", "energy_above_hull_meV_per_atom": 0, "magnetic_order": "none"}, "notes_on_the_results": {"notes": ["The same calculation in plain r²SCAN gives 485.05 eV. Part of that difference is the core's own, and alike in all of the element's crystals."]}, "run_times": {"this_property": ["HSE06 single point (4 atoms, 294 k-points): 24 s on 16 vCPUs (AMD EPYC).", "HSE06 ΔSCF core-level binding energy from a ground state and a spin-polarised core-hole run (48 atoms, 24 k-points): 90 min on 32 vCPUs (Intel Xeon).", "r²SCAN single point (4 atoms, 288 k-points): 32 s on 4 vCPUs (Intel Xeon).", "r²SCAN ΔSCF core-level binding energy from a ground state and a spin-polarised core-hole run (48 atoms, 24 k-points): 4.6 min on 16 vCPUs (AMD EPYC).", "Together these used 49 vCPU-hours."]}}